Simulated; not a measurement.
{"formula": "Mn3Pt", "space_group": "I4/mmm", "property": "surface energy and work function", "of": {"face": "(1 0 1)", "termination": "half a plane of Mn, with Mn at 0.91 Å and Pt at 1.78 Å beneath it as cut"}, "method": {"name": "r²SCAN on a slab", "program": "dft", "known_error": "In our r²SCAN tests on four faces of Fe and Ni, work functions were 0.25 to 1.0 eV too low, and Fe's mean surface energy matched measurement; other magnets' are untested."}, "notes": ["The slab was started in the crystal's magnetic order, and no other was tried at the face.", "The surface stress is rough: in our test on one face of a metal, it went from 0.8 to 1.9 N/m with the mesh and the thickness.", "The moments are sizes, for each element's outermost atoms, however deep those lie. Each is within a sphere whose radius is about 0.4 of its atom's shortest bond, so a change in that bond at the face changes the value by that alone.", "The cut leaves half of one plane on each side, and a face that ends in a whole plane can have very different values.", "The cut breaks 36.6 Mn–Mn (2.68 to 2.82 Å) and 24.4 Mn–Pt (2.77 to 2.78 Å) bonds per nm², for the two new faces together.", "The slab is bare and stoichiometric. A learned potential (PET-OMat) chose its cut and starting positions, from which r²SCAN relaxed it. A reconstruction may have been missed, and no other thickness was tried.", "The values leave out spin–orbit coupling.", "The remaining notes are on the crystal's structure and ground state.", "r²SCAN can give a metal moments that are too large, or that the real one lacks, and can choose the wrong order.", "r²SCAN's large moments on Mn made several metals' volumes over 5% too large in our tests."], "caution": "The crystal's structure or ground state is in some doubt; see the notes after the results.", "values": {"surface_energy_J_per_m2": 1.75, "work_function_eV": 3.61, "tensile_surface_stress_averaged_over_directions_N_per_m": 1.6, "outer_atoms_move_out_from_slab_middle_A": {"Mn": -0.04}, "moment_within_spheres_of_topmost_atoms_μB": {"Mn": 4.21}, "their_moment_within_spheres_in_the_crystal_μB": {"Mn": 3.77}}, "structure": {"cell": {"a": 3.914, "c": 7.632}, "sites": [["Mn", "2a", 0, 0, 0], ["Mn", "4d", 0, 0.5, 0.25], ["Pt", "2b", 0, 0, 0.5]], "relaxed_in": "r²SCAN", "starting_structure": "a calculated one from the Alexandria database", "slab": {"atoms": 32, "thickness_A": 14.2, "surface_cell": {"a": 3.81, "b": 8.6, "gamma": 90.0}}}, "ground_state": {"method": "r²SCAN", "program": "dft", "energy_above_hull_meV_per_atom": 0, "magnetic_order": "antiferromagnetic"}, "notes_on_the_results": {"notes": ["Another cut of this face gives 1.77 J/m², as the mean of its two sides.", "The remaining notes are on the crystal's structure and ground state.", "A non-collinear magnetic order, of which none was calculated, is likely to be lower.", "In its magnetic order, a distortion strains the crystal by up to 2.6% and shifts atoms by up to 0.05 Å, which is averaged out in the structure that is given."]}, "run_times": {"this_property": ["The learned potential PET-OMat, first guess at the structure, which DFT may not use (8 atoms): 13 s on 4 vCPUs (AMD EPYC).", "The learned potential PET-OMat, screening and relaxations of candidate slabs, 3 runs (at most 96 atoms): from 28 s (1 face) to 90 s (13 faces) on 16 vCPUs (AMD EPYC), summing to 2.5 min.", "r²SCAN relaxation in a fixed cell, 4 runs (spin-polarised, cell with vacuum): from 2.1 min (16 atoms, 100 k-points, 5 steps) to 3.9 min (40 atoms, 30 k-points, 5 steps) on 16 vCPUs (Intel Xeon), summing to 11 min.", "r²SCAN single point, 8 runs (spin-polarised): from 53 s (16 atoms, 225 k-points, cell with vacuum) to 5.2 min (40 atoms, 64 k-points, cell with vacuum) on 16 vCPUs, summing to 20 min.", "Together these used 8.9 vCPU-hours.", "These runs were for 4 cuts of its faces together."]}}